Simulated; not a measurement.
{"formula": "SrGa2S4", "space_group": "Cccm", "property": "Seebeck coefficient against doping and temperature", "of": {"carriers": "electrons"}, "method": {"name": "Boltzmann equation at a constant relaxation time, on r²SCAN's bands with spin–orbit coupling", "program": "The DFT code and BoltzTraP2 26.3.1", "known_error": "In our only tests with gaps over 1 eV in r²SCAN, on three oxides and TiCoSb, whose gaps reach 2.2 eV, it fell short of all 14 measured coefficients, typically by a third. Our checks add no k-points between the lines that a note describes, so a value can occasionally be off by several times what they show, above all where many bands cross near an edge, as in a supercell."}, "notes": ["Each mass is that of one parabolic band with as many electrons and the same conductivity or Seebeck coefficient.", "The values without an axis are for grains of all orientations side by side.", "While one sign of carrier conducts, the coefficient depends on how the relaxation time changes with energy, and not on its length. The second set of values has scattering in proportion to the density of states, which in doped crystals missed measurements by more, nearly always falling short, and sometimes had the wrong sign.", "Doping only moves the Fermi level in the static crystal's bands, which is crude at 10²¹ per cm³. Phonon drag and polarons are left out, and whether the crystal can be so doped or so heated isn't calculated.", "The remaining notes are on the crystal's structure and ground state.", "A real form can lie above another if it is made at high pressure or temperature. DFT can also misrank two forms, as r²SCAN puts rutile above anatase, and hcp Co above bcc.", "The gap in r²SCAN is typically 20 to 30% too narrow, by our tests."], "caution": "The crystal's structure or ground state is in some doubt; see the notes after the results.", "structure": {"cell": {"a": 6.023, "b": 10.508, "c": 10.562}, "sites": [["Sr", "4a", 0, 0, 0.25], ["Ga", "8l", 0.0012, 0.2629, 0], ["S", "8k", 0.25, 0.25, 0.1636], ["S", "8l", 0.2318, 0.9133, 0]], "relaxed_in": "r²SCAN", "starting_structure": "a calculated one from the Materials Project"}, "values": {"net_doping_per_cm3": [1e+18, 1e+19, 1e+20, 1e+21], "seebeck_coefficient_microvolt_per_K": {"300 K": [-401, -211, -77, -30], "600 K": [-510, -316, -156, -58], "900 K": [-589, -393, -216, -89]}, "seebeck_coefficient_with_scattering_by_density_of_states_microvolt_per_K": {"300 K": [-352, -166, -30, 12], "600 K": [-437, -242, -71, 17], "900 K": [-494, -298, -115, 4]}, "seebeck_coefficient_by_axis_microvolt_per_K": {"a": {"300 K": [-401, -211, -83, -31], "600 K": [-518, -324, -168, -57], "900 K": [-602, -406, -228, -90]}, "b": {"300 K": [-400, -210, -72, -18], "600 K": [-501, -306, -141, -51], "900 K": [-573, -377, -198, -85]}, "c": {"300 K": [-401, -210, -74, -36], "600 K": [-506, -312, -150, -64], "900 K": [-584, -388, -212, -88]}}, "conductivity_over_relaxation_time_1e18_per_ohm_m_s": {"300 K": [0.057, 0.57, 5.2, 38], "600 K": [0.054, 0.53, 5.0, 34], "900 K": [0.048, 0.47, 4.5, 29]}, "conductivity_over_relaxation_time_by_axis_1e18_per_ohm_m_s": {"a": {"300 K": [0.07, 0.69, 6.5, 60], "600 K": [0.068, 0.67, 6.6, 52], "900 K": [0.063, 0.63, 6.1, 44]}, "b": {"300 K": [0.045, 0.45, 4.1, 20], "600 K": [0.042, 0.41, 3.7, 19], "900 K": [0.035, 0.34, 3.1, 17]}, "c": {"300 K": [0.056, 0.55, 5.1, 34], "600 K": [0.052, 0.52, 4.8, 31], "900 K": [0.045, 0.45, 4.2, 27]}}, "fermi_level_above_the_conduction_band_bottom_eV": {"300 K": [-0.06, 0.01, 0.15, 0.41], "600 K": [-0.17, -0.04, 0.12, 0.39], "900 K": [-0.32, -0.14, 0.07, 0.35]}, "conductivity_mass_in_electron_masses": {"300 K": [0.49, 0.5, 0.54, 0.74], "600 K": [0.52, 0.53, 0.56, 0.83], "900 K": [0.59, 0.59, 0.63, 0.96]}, "seebeck_mass_in_electron_masses": {"300 K": [0.49, 0.49, 0.58, 1.0], "600 K": [0.57, 0.58, 0.69, 0.98], "900 K": [0.7, 0.71, 0.79, 1.0]}, "highest_power_factor_over_relaxation_time_1e10_W_per_m_K2_s": {"300 K": 5.7, "600 K": 17, "900 K": 28}, "doping_at_that_power_factor_per_cm3": {"300 K": 3e+20, "600 K": 4e+20, "900 K": 4e+20}, "seebeck_coefficient_at_that_power_factor_microvolt_per_K": {"300 K": -58, "600 K": -100, "900 K": -133}, "with_a_coefficient_of_at_least_100_microvolt_per_K": {"highest_power_factor_over_relaxation_time_1e10_W_per_m_K2_s": {"300 K": null}, "doping_at_that_power_factor_per_cm3": {"300 K": null}, "seebeck_coefficient_at_that_power_factor_microvolt_per_K": {"300 K": null}}, "gap_of_these_bands_eV": 3.14}, "ground_state": {"method": "r²SCAN", "program": "dft", "energy_above_hull_meV_per_atom": 14, "magnetic_order": "none"}, "notes_on_the_results": {"notes": ["The bands have a gap of 3.14 eV, against a gap of 3.14 eV without spin–orbit coupling.", "Within 0.3 eV of their bottom, the conduction bands have minima at the zone-boundary point k = (0, 1, 0) (one valley) and at a point near k = (0.54, 0.01, 0) (2 valleys, 0.20 eV higher). Here k is in the reciprocal axes of the conventional cell. Valleys with a barrier of under 15 meV between them count as one. Where two bands cross, the interpolation can make the crossing look like a valley.", "The sums count the calculated bands' states within 1.2 eV of the band edges, with BoltzTraP2's limit on the Fermi function's argument (fd._FD_XMAX) set to 60. For the second set, our script finds the mean squared velocity at each energy in bins of 0.005 meV, on up to eight randomly shifted k-meshes.", "BoltzTraP2 interpolated the bands from 502 k-points that symmetry leaves distinct, and misses further points near the edges by about 1 meV. The crystal's lattice planes lie up to 10.6 Å apart, so each k-point near a band edge was put on a line of 12 across the zone, at right angles to those planes. As a check, the sums were repeated with lines of half as many, and with a Fourier series that is smoother from one line to the next, each time with other random shifts. That changes the given tables of Seebeck coefficients and conductivities by 5% or less, with a coefficient's size taken as at least 86 μV/K and at most 500. Any that it changes by over 5%, or doesn't give, is null, as is an axis's coefficient wherever its conductivity is. So is any mass or power factor that rests on one, or itself changes by over 10%, or whose best doping isn't settled.", "The highest power factor is sought among the dopings of 10¹⁷ to 10²¹ per cm³ that give the coefficient the carriers' own sign, and leave the Fermi level within 0.5 eV of the gap. At 300 K its coefficient is under 100 μV/K in size, so the carriers' own conduction of heat would leave a poor thermoelectric.", "The remaining notes are on the crystal's structure and ground state.", "The crystal lies 14 meV per atom above another structure of this formula, one from the Materials Project in space group Fddd."]}, "run_times": {"this_property": ["r²SCAN+SOC single point with band energies, 3 runs (14 atoms, 32 k-points): from 17 s (bands at 26 k-points) to 52 s (bands at 118 k-points) on 16 vCPUs (AMD EPYC), summing to 2.0 min.", "r²SCAN+SOC single point with band energies, 2 runs (14 atoms, 32 k-points, bands at 129 k-points): 40 s to 1.9 min each on 16 vCPUs (Intel Xeon).", "BoltzTraP2, band interpolation and Boltzmann transport, 3 runs (14 atoms, 14 bands): from 12 s (416 irreducible k-points) to 16 s (502 irreducible k-points) on 4 vCPUs (AMD EPYC), summing to 42 s.", "BoltzTraP2, band interpolation and search for valleys (14 atoms, 14 bands, 250 irreducible k-points): 2 s on 4 vCPUs (AMD EPYC).", "Together these used 76 vCPU-minutes."]}}